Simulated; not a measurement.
{"what": "The passage of one Cu atom through monolayer 1H-MoS₂ with no defect, at 4% biaxial tension.", "series": ["Metals through monolayer 1H-MoS₂ with no defect, at 4% biaxial tension (the metal changes)", "Cu through monolayer 1H-MoS₂ with no defect, under biaxial tension (the strain changes)"], "method": "Plane-wave PAW DFT in our DFT code, with a smooth cutoff about 450 eV, Gaussian smearing of 0.01 eV, a dipole correction and a search for lower electronic states at each minimum and top. Structures, and every value that names no other method, are from r²SCAN+rVV10 on Γ alone, at its own lattice constant. The values of HSE06+rVV10, rev-vdW-DF2, RPBE are single points at those structures, and not their own minima or saddles. HSE06's rVV10 has our DFT code's own fitted damping. RPBE has no dispersion. Each value under energies includes the change that r²SCAN+rVV10 gave on a Γ-centred 3×3 k-mesh. The periodic cell is neutral, with one guest, and the sheet free-standing, with no substrate, metal film or field. Energies are static, with no zero-point or thermal terms, and with collinear spin and no spin–orbit coupling.", "search": "The learned potential PET-MAD-S 1.6 proposed the structures: it dropped the atom on up to ten spots of each face (or of one, where they're alike) and put it at 16 random places in the sheet, all within 2.5 Å of the cell's middle, and relaxed 7 ways through, of which 2 had their minima relaxed in DFT. The minima and tops given here were then relaxed in r²SCAN+rVV10, with every atom free and the cell fixed, the tops by a climbing elastic band. The atom was also dropped on any of the usual sites that those lacked in r²SCAN+rVV10 itself. The path is the lowest over all those hops, which may be joined through copies by symmetry. Hops that looked far lower than the highest weren't climbed. No path was tried on which the atom stays behind in place of one of the sheet's, so a lower route may exist.", "lab_check": "The barriers are unchecked, as we found no measured one for a metal's passage through a known opening. Against related measurements, mostly on supported sheets or bulk crystals, r²SCAN+rVV10 missed two of our marks. Taking a top under the free atom's energy plus 0.3 eV as passable, it gave 4 of 5 reported outcomes (3 of them inferred with DFT's help), but not the only one that was blocked, Au at bilayer silica. For K on graphene it gave a binding 46% (0.46 eV) stronger, and a height just over 7% lower, than those on graphite, against marks of 25% and 7%. It met our marks on 6 bond lengths in graphene's holes (1.2% off on average; 4 are EXAFS fits of N-doped carbon powders) and on adatoms' sites and magnetism (5 of 6 right, but not Co's site).", "known_errors": "The search can miss a lower path or minimum. A second one, with other random starts and twice the effort, moved 5 of 58 random cases' barriers by over 0.1 eV: one down by 0.4 eV (53%), and four up by 8 to 14%. Another learned potential led DFT to a barrier over 0.1 eV lower in 2 of 27 (by 4 to 5%), and to such a deeper minimum in 1 of 28 (by 7% of its binding). Cells about twice as large moved 10 barriers by 0.05 eV on average (1.5% of their mean, but 45% of the smallest), and their binding energies by up to 7%, though the cases that depend most on the k-mesh weren't among them. In 4 cases VASP, on the same structures, differed by up to 0.02 eV in the barrier (at most 8%) and up to 0.13 eV in the binding energy (29% of that one).", "definitions": "A minimum counts if the guest has pulled none of the sheet's atoms from its place, or else only where no other was found. A landing is the lowest such one that an atom dropped from that side relaxed into, which can lie within the sheet, or at which the proposed paths stopped at over 2.1 Å from the middle on that side, if the way from there has the same top. A barrier is the path's top over that landing, so it leaves out the energy to get away again afterwards. The binding energy is the free atom's and the empty sheet's, less that of the deepest minimum that counts, which needn't lie on the path. A height is over the sheet's middle plane, as that lies about the atom. The solid metal is fcc Cu.", "empty_sheet": {"cell": "Mo27S54", "unstrained_lattice_constant_A": 3.172, "faces_are_alike": true, "widest_straight_channel_radius_to_the_nuclei_A": 1.9, "cell_moment_muB": {"r²SCAN+rVV10": 0.0, "HSE06+rVV10": 0.0, "rev-vdW-DF2": 0.0, "RPBE": 0.0}, "highest_filled_and_lowest_empty_level_from_the_upper_vacuum_eV": {"r²SCAN+rVV10": [-5.91, -5.02], "HSE06+rVV10": [-6.21, -4.96]}}, "free_atom_moment_muB": {"r²SCAN+rVV10": 1.0, "HSE06+rVV10": 1.0, "rev-vdW-DF2": 1.0, "RPBE": 1.0}, "energies": {"barrier_from_above_eV": {"r²SCAN+rVV10": 2.6, "HSE06+rVV10": 2.61, "rev-vdW-DF2": 2.67, "RPBE": 2.91}, "binding_energy_eV": {"r²SCAN+rVV10": 2.26, "HSE06+rVV10": 1.99, "rev-vdW-DF2": 1.71, "RPBE": 1.11}, "top_over_the_free_atom_eV": {"r²SCAN+rVV10": 0.34, "HSE06+rVV10": 0.62, "rev-vdW-DF2": 0.96, "RPBE": 1.8}, "deepest_minimum_over_the_solid_metal_eV": {"r²SCAN+rVV10": 1.88}, "top_over_the_solid_metal_eV": {"r²SCAN+rVV10": 4.48}}, "agreement": {"barrier_from_above": "The 4 functionals span 0.31 eV (12% of r²SCAN+rVV10's value), and agree on the sign.", "binding_energy": "The 4 functionals span 1.15 eV (51% of r²SCAN+rVV10's value), and agree on the sign.", "top_over_the_free_atom": "The 4 functionals span 1.46 eV (429% of r²SCAN+rVV10's value), and agree on the sign."}, "rates": {"about": "log₁₀ of the passages a second of an atom at the upper landing, by Arrhenius's law with an assumed, and not calculated, attempt frequency of 10¹³ per second. It leaves out getting away on the far side, and the atom's leaving by easier ways.", "at_100_C": {"r²SCAN+rVV10": -22.1, "HSE06+rVV10": -22.3, "rev-vdW-DF2": -23.1, "RPBE": -26.3, "spread_in_decades": 4.2}, "at_400_C": {"r²SCAN+rVV10": -6.5, "HSE06+rVV10": -6.5, "rev-vdW-DF2": -7.0, "RPBE": -8.8, "spread_in_decades": 2.3}}, "landing_from_above": {"height_A": 2.6, "nearest_neighbours_A": {"S": [2.23, 2.23, 2.23], "Mo": [2.62]}, "guest_hirshfeld_moment_muB": 0.01, "guest_bader_charge_e": 0.58, "largest_move_of_a_sheet_atom_A": 0.06, "cell_moment_muB": {"r²SCAN+rVV10": 1.0, "HSE06+rVV10": 1.0, "rev-vdW-DF2": 1.0, "RPBE": 1.0}, "about_the_moments": "On the finer k-mesh r²SCAN+rVV10 gives the cell 0.56 μB, so these moments, and the splitting of any levels, come partly from the coarser one.", "highest_filled_and_lowest_empty_level_from_the_upper_vacuum_eV": {"r²SCAN+rVV10": [-4.88, -4.77], "HSE06+rVV10": [-5.06, -4.72]}}, "top_of_the_path": {"height_A": -0.0, "nearest_neighbours_A": {"Mo": [2.29, 2.29, 2.31], "S": [2.41, 2.41, 2.48, 2.48, 2.49, 2.49]}, "guest_hirshfeld_moment_muB": 0.1, "guest_bader_charge_e": 0.33, "largest_move_of_a_sheet_atom_A": 0.41, "cell_moment_muB": {"r²SCAN+rVV10": 1.0, "HSE06+rVV10": 1.0, "rev-vdW-DF2": 1.0, "RPBE": 1.0}, "highest_filled_and_lowest_empty_level_from_the_upper_vacuum_eV": {"r²SCAN+rVV10": [-5.74, -5.25], "HSE06+rVV10": [-6.21, -5.08]}, "energy_of_bending_the_sheet_alone_eV": 2.98}, "path": {"about": "From above to below, in r²SCAN+rVV10, without the finer mesh. Energies count from the landing from above, and the images' include the smearing's entropy.", "steps": [{"minimum_eV": 0.0, "height_A": 2.6, "nearest_neighbours_A": {"S": [2.23, 2.23, 2.23], "Mo": [2.62]}}, {"hop": "not climbed, as it looked far lower than the highest"}, {"minimum_eV": 0.21, "height_A": 2.37, "nearest_neighbours_A": {"S": [2.17, 2.17, 2.17], "Mo": [3.05, 3.05, 3.05]}}, {"hop": "climbed", "top_eV": 2.68, "images_height_A": [2.37, 1.85, 1.3, 0.71, -0.0, -0.68, -1.19, -1.86, -2.37], "images_eV": [0.21, 0.43, 0.99, 1.76, 2.68, 1.81, 1.11, 0.42, 0.21], "images_cell_moment_muB": [1.0, 1.0, 1.0, 1.0, 1.0, 1.0, 1.0, 1.0, 1.0]}, {"minimum_eV": 0.21, "height_A": -2.37, "nearest_neighbours_A": {"S": [2.17, 2.17, 2.17], "Mo": [3.05, 3.05, 3.05]}}, {"hop": "not climbed, as it looked far lower than the highest"}, {"minimum_eV": 0.0, "height_A": -2.6, "nearest_neighbours_A": {"S": [2.23, 2.23, 2.23], "Mo": [2.62]}}]}, "structures": {"about": "Cartesian positions in Å, from r²SCAN+rVV10, of the guest and of 24 of the sheet's atoms about its way.", "cell": [[14.847, 8.572, 0.0], [-14.847, 8.572, 0.0], [0.0, 0.0, 17.0]], "empty": ["Mo 3.30 1.90 0.00", "Mo 0.00 1.90 0.00", "S 1.65 0.95 1.52", "S 1.65 0.95 -1.52", "S 0.00 3.81 1.52", "S 0.00 3.81 -1.52", "Mo -3.30 -3.81 0.00", "S -1.65 -4.76 1.52", "S -1.65 -4.76 -1.52", "Mo 0.00 -3.81 0.00", "S 1.65 -4.76 1.52", "S 1.65 -4.76 -1.52", "Mo -1.65 -0.95 0.00", "S 0.00 -1.90 1.52", "S 0.00 -1.90 -1.52", "Mo 3.30 -3.81 0.00", "Mo 1.65 -0.95 0.00", "S 3.30 -1.91 1.52", "S 3.30 -1.91 -1.52", "S -3.30 -1.90 1.52", "S -3.30 -1.90 -1.52", "Mo -3.30 1.91 0.00", "S -1.65 0.95 1.52", "S -1.65 0.95 -1.52"], "landing_from_above": ["Cu 1.65 -0.95 2.61", "Mo 3.33 1.92 0.01", "Mo -0.03 1.92 0.01", "S 1.65 1.01 1.54", "S 1.65 0.96 -1.49", "S -0.01 3.82 1.51", "S -0.01 3.81 -1.52", "Mo -3.30 -3.81 0.00", "S -1.66 -4.78 1.51", "S -1.65 -4.77 -1.52", "Mo 0.00 -3.84 0.01", "S 1.65 -4.79 1.52", "S 1.65 -4.78 -1.51", "Mo -1.67 -0.94 0.01", "S -0.05 -1.93 1.54", "S -0.01 -1.91 -1.49", "Mo 3.30 -3.84 0.01", "Mo 1.65 -0.95 -0.02", "S 3.35 -1.93 1.54", "S 3.31 -1.91 -1.49", "S -3.32 -1.90 1.52", "S -3.30 -1.90 -1.52", "Mo -3.31 1.91 0.00", "S -1.67 0.96 1.52", "S -1.66 0.96 -1.51"], "top_of_the_path": ["Cu 0.00 -0.05 0.00", "Mo 3.34 1.93 0.00", "Mo 0.00 2.27 0.00", "S 1.70 0.99 1.49", "S 1.70 0.99 -1.49", "S 0.00 4.01 1.58", "S 0.00 4.01 -1.58", "Mo -3.38 -3.85 0.00", "S -1.67 -4.76 1.52", "S -1.67 -4.77 -1.52", "Mo 0.00 -3.85 0.00", "S 1.67 -4.77 1.52", "S 1.67 -4.77 -1.52", "Mo -2.02 -1.12 0.00", "S 0.00 -1.94 1.49", "S 0.00 -1.94 -1.49", "Mo 3.38 -3.85 0.00", "Mo 2.02 -1.12 0.00", "S 3.50 -2.01 1.58", "S 3.50 -2.01 -1.58", "S -3.50 -2.01 1.58", "S -3.50 -2.01 -1.58", "Mo -3.34 1.93 0.00", "S -1.70 0.99 1.49", "S -1.70 0.99 -1.49"]}, "run_times": ["relaxation with r²SCAN+rVV10 in our DFT code (3 atoms): 6 s on 8 vCPUs (AMD EPYC).", "starting structures, relaxed by the learned potential PET-MAD-S 1.6 (81 atoms): 59 s on 4 vCPUs (AMD EPYC).", "r²SCAN+rVV10 relaxations in our DFT code, with searches for lower electronic states, 8 runs (81 to 82 atoms): 108 to 684 s each on 16 vCPUs (AMD EPYC, Intel Xeon).", "a search for resting places and paths, by the learned potential PET-MAD-S 1.6 (82 atoms): 964 s on 8 vCPUs (AMD EPYC).", "r²SCAN+rVV10 climbing elastic band in our DFT code, with a search for lower electronic states at its top, 2 runs (82 atoms): 1,629 to 3,576 s each on 16 vCPUs (AMD EPYC, Intel Xeon).", "single points in our DFT code, with searches for lower electronic states, by r²SCAN+rVV10, rev-vdW-DF2, RPBE, 4 runs (1 to 82 atoms): 31 to 1,163 s each on 16 vCPUs (AMD EPYC).", "HSE06+rVV10 single point in our DFT code, started from r²SCAN+rVV10's, with searches for lower electronic states, 4 runs (1 to 82 atoms): 22 to 55 s each on one H200.", "single points in our DFT code, with searches for lower electronic states, by r²SCAN+rVV10 (81 atoms): 250 s on 16 vCPUs (AMD EPYC).", "r²SCAN+rVV10 relaxation of the solid metal in our DFT code (1 atoms): 8 s on 8 vCPUs (AMD EPYC)."]}